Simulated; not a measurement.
{"formula": "SrPtAs", "space_group": "P6_3/mmc", "property": "relaxed structure and formation energy", "method": {"name": "r²SCAN", "program": "our DFT code", "known_error": "On compounds other than oxides and halides in our tests, it missed measured formation enthalpies by 0.06 eV per atom and volumes by 1.6% on average. Its competing phases and elements may have used any of our builds. Put on one zero, their energies agreed within 0.13 meV per atom in nine of ten, but about one magnetic run in fifty ended in another state."}, "notes": ["A learned potential took the relaxation's first steps, and DFT finished it. No distortion of lower symmetry was looked for, except any that an order of spins or orbitals brings, so the crystal may be unstable against one.", "The values with spin–orbit coupling rest on a further run, with no atom moved. All the others leave it out. In our tests on six compounds, our DFT code and VASP differed by 0.01 eV per atom on average in the coupling's effect on the formation energy.", "The hull is built from a list of measured and predicted phases of these elements, in the same method. Most of those were relaxed by a learned potential and then loosely by DFT, which in a few left the potential's cell as it was.", "In our tests the cohesive energies of 22 transition metals missed by 0.4 eV per atom on average, and a compound carries its elements' errors in proportion.", "The states at the Fermi level are averaged over about 0.1 eV.", "The formation energy is relative to fcc Sr (ferromagnetic in r²SCAN, unlike the real metal; the moments lower that metal by about 8 meV per Sr atom), fcc Pt and black As (not its usual form).", "A real form can lie above another if it is made at high pressure or temperature. DFT can also misrank two forms, as r²SCAN puts rutile above anatase, and hcp Co above bcc."], "structure": {"cell": {"a": 4.264, "c": 9.022}, "sites": [["Sr", "2a", 0, 0, 0], ["Pt", "2c", "1/3", "2/3", 0.25], ["As", "2d", "1/3", "2/3", 0.75]], "relaxed_in": "r²SCAN", "before_relaxation": {"source": "a calculated one from the Materials Project", "space_group": "P6_3/mmc", "cell": {"a": 4.258, "c": 9.063}, "sites": [["Sr", "2a", 0, 0, 0], ["Pt", "2c", "1/3", "2/3", 0.25], ["As", "2d", "1/3", "2/3", 0.75]]}}, "values": {"formation_energy_eV_per_atom": -1.15, "energy_above_hull_meV_per_atom": 15, "cohesive_energy_eV_per_atom": 4.6, "band_gap_eV": 0.0, "states_at_fermi_level_per_eV_per_atom": 0.63, "unenhanced_sommerfeld_coefficient_mJ_per_K2_per_mol_of_atoms": 1.48, "density_g_per_cm3": 8.36, "volume_Å3_per_atom": 23.67, "magnetic_order": "none", "formation_energy_with_spin_orbit_eV_per_atom": -1.123, "band_gap_with_spin_orbit_eV": 0.0, "states_at_fermi_level_with_spin_orbit_per_eV_per_atom": 0.64, "dimensions_of_bonding": 3, "is_polar": false, "nearest_neighbours_Å": {"Pt–As": 2.46, "Sr–Pt": 3.34}, "neighbours": {"Sr": "6 Pt at 3.34 Å and 6 As at 3.34 Å [SrAs₆ octahedron, angles 79 to 101°]", "Pt": "3 As at 2.46 Å and 6 Sr at 3.34 Å [PtAs₃ trigonal plane]", "As": "3 Pt at 2.46 Å and 6 Sr at 3.34 Å"}, "lowest_mixture_of_other_formulas": [{"formula": "Sr3Pt4As4", "space_group": "Pmmm", "share_of_atoms": 0.458, "formation_energy_eV_per_atom": -1.013, "structure_is_from": "OQMD"}, {"formula": "Sr2PtAs2", "space_group": "C2/m", "share_of_atoms": 0.417, "formation_energy_eV_per_atom": -1.169, "structure_is_from": "Alexandria"}, {"formula": "SrPt2", "space_group": "Fd-3m", "share_of_atoms": 0.125, "formation_energy_eV_per_atom": -0.946, "structure_is_from": "the Materials Project"}], "energy_above_that_mixture_meV_per_atom": -80}, "measured": ["The measured Debye temperature is 241 K, from the heat capacity (quoted by Kudo et al., arXiv:1809.00756, 2018).", "The measured superconducting critical temperature is 2.4 K, by magnetisation, on a polycrystal (Nishikubo et al., arXiv:1105.1848, 2011).", "The measured Sommerfeld coefficient is 7.31 mJ/K² per mole of formula units (quoted by Kudo et al., arXiv:1809.00756, 2018).", "Measured: Sommerfeld coefficient 2.44 mJ/(K² mol of atoms)."], "notes_on_the_results": {"notes": ["Through its 6 As, Sr shares faces with 2 Sr, edges with 6 Sr and 6 Pt, and corners with 12 Sr (Sr–As–Sr 137°) and 6 Pt. Through its 3 As, Pt shares edges with 6 Sr, and corners with 6 Sr and 6 Pt (Pt–As–Pt 120°).", "The crystal lies 15 meV per atom above another structure of this formula, one from Alexandria in space group I4_1md. That structure has a formation energy of −1.164 eV per atom and 23.2 Å³ per atom, and is listed with 6 atoms in its primitive cell. On its own mesh of k-points, that structure's gap is zero in r²SCAN.", "The relaxed crystal is itself among the listed phases, one from the Materials Project, and the Materials Project or the COD lists a sample in its space group.", "No lower state came from starting with parallel spins."]}, "run_times": {"relaxation_and_ground_state": ["Our DFT code, r²SCAN single point, 5 runs (6 atoms): from 7 s (81 k-points, spin-polarised) to 11 s (864 k-points) on 4 vCPUs (AMD EPYC), summing to 42 s.", "Our DFT code, r²SCAN relaxation (6 atoms, 324 k-points, 5 steps): 13 s on 4 vCPUs (AMD EPYC).", "Our DFT code, r²SCAN single point with band energies (6 atoms, 405 k-points, bands at 158 k-points): 14 s on 4 vCPUs (AMD EPYC).", "Our DFT code, r²SCAN single point with density of states (6 atoms, 196 k-points, 1,568-point k-mesh for the density of states): 9 s on 4 vCPUs (AMD EPYC).", "Our DFT code, r²SCAN+SOC single point with density of states (6 atoms, 196 k-points, 1,568-point k-mesh for the density of states): 14 s on 16 vCPUs (AMD EPYC).", "Together these used 8.9 vCPU-minutes."]}}